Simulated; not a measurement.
{"formula": "AgBiO2", "space_group": "P2_1/m", "property": "relaxed structure and formation energy", "method": {"name": "r²SCAN+rVV10", "program": "dft", "known_error": "On layered crystals in our tests, it missed measured formation enthalpies by 0.08 eV per atom and volumes by 1.9% on average. Its competing phases and elements may have used one too. Put on one zero, their energies agreed within 0.13 meV per atom in nine of ten, but about one magnetic run in fifty ended in another state."}, "notes": ["A learned potential took the relaxation's first steps, and DFT finished it. No distortion of lower symmetry was looked for, except any that an order of spins or orbitals brings, so the crystal may be unstable against one.", "The values with spin–orbit coupling rest on a further run, with no atom moved. All the others leave it out. In our tests on four compounds of Pb, formation energies lay 0.12 eV per atom below measured enthalpies on average without the coupling, and 0.03 below with it.", "The hull is built from a list of measured and predicted phases of these elements, in the same method. Most of those were relaxed by a learned potential and then loosely by DFT, which in a few left the potential's cell as it was.", "In our tests the cohesive energies of 22 transition metals missed by 0.4 eV per atom on average, and a compound carries its elements' errors in proportion.", "Without spin–orbit coupling, which lowers free atoms of Tl, Pb, Bi and Po, the cohesive energy is too high.", "A label such as O1 counts that element's sites, in the structure's order.", "The formation energy is relative to fcc Ag, rhombohedral Bi and O₂ molecules.", "r²SCAN+rVV10 puts Cu's and Ag's filled d levels too high, so such a compound's gap is typically 0.8 to 1.5 eV too narrow, and can close.", "With spin–orbit coupling a gap in r²SCAN+rVV10 is usually too narrow, so it needn't be nearer the real one than the gap without."], "values": {"formation_energy_eV_per_atom": -0.859, "energy_above_hull_meV_per_atom": 48, "cohesive_energy_eV_per_atom": 3.71, "band_gap_eV": 1.9, "gap_is_direct": false, "least_direct_gap_eV": 1.96, "density_g_per_cm3": 8.64, "volume_Å3_per_atom": 16.76, "magnetic_order": "none", "formation_energy_with_spin_orbit_eV_per_atom": -0.757, "band_gap_with_spin_orbit_eV": 1.72, "least_direct_gap_with_spin_orbit_eV": 1.8, "dimensions_of_bonding": 2, "is_polar": false, "nearest_neighbours_Å": {"Ag–O": 2.07, "Bi–O": 2.11}, "neighbours": {"Ag": "2 O at 2.07 and 2.09 Å (177° apart) and 2 Ag at 2.94 Å", "Bi": "5 O (1 at 2.11, 2 at 2.20 and 2 at 2.47 Å)", "O1": "1 Ag at 2.09 Å and 3 Bi (1 at 2.11 and 2 at 2.47 Å)", "O2": "1 Ag at 2.07 Å and 2 Bi at 2.20 Å"}, "shortest_distances_of_other_pairs_Å": {"Ag–Bi": 3.35, "Bi–Bi": 3.49}, "lowest_mixture_of_other_formulas": [{"formula": "Bi4O7", "space_group": "P-1", "share_of_atoms": 0.458, "formation_energy_eV_per_atom": -1.262, "structure_is_from": "the Materials Project"}, {"formula": "Ag3O", "space_group": "P-31m", "share_of_atoms": 0.333, "formation_energy_eV_per_atom": -0.144, "structure_is_from": "the Materials Project"}, {"formula": "Bi2O3", "space_group": "P2_1/c", "share_of_atoms": 0.208, "formation_energy_eV_per_atom": -1.346, "structure_is_from": "the Materials Project"}], "energy_above_that_mixture_meV_per_atom": 48}, "structure": {"cell": {"a": 5.816, "b": 3.49, "c": 6.735, "beta": 101.22}, "sites": [["Ag", "2e", 0.1952, 0.25, 0.092], ["Bi", "2e", 0.7326, 0.25, 0.3838], ["O", "2e", 0.0933, 0.25, 0.3735], ["O", "2e", 0.3113, 0.25, 0.8201]], "relaxed_in": "r²SCAN+rVV10", "before_relaxation": {"source": "a calculated one from the Alexandria database", "space_group": "P2_1/m", "cell": {"a": 6.232, "b": 3.554, "c": 6.875, "beta": 98.8}, "sites": [["Ag", "2e", 0.1863, 0.25, 0.0898], ["Bi", "2e", 0.753, 0.25, 0.388], ["O", "2e", 0.0974, 0.25, 0.3759], ["O", "2e", 0.2882, 0.25, 0.8129]]}}, "notes_on_the_results": {"notes": ["Through its 5 O, Bi shares edges with 4 Bi. That count leaves out Ag.", "The strongest bonds, judged by their lengths, form layers, and the shortest contact between those is Ag–O at 3.31 Å.", "Another structure of this formula, one from the Materials Project in space group P2_1/m too but with its atoms arranged differently, lies 22 meV per atom below the crystal. That structure has a formation energy of −0.881 eV per atom and 17.4 Å³ per atom, and is listed with 8 atoms in its primitive cell. On its own mesh of k-points, that structure's gap is 1.6 eV in r²SCAN+rVV10.", "No moments survive from a start with parallel spins.", "The band gap is indirect, from the zone-boundary point k = (0.5, 0, 0) to a point near k = (0.38, 0, 0.14). At their nearest, the two edges' k-points lie 0.17 Å⁻¹ apart. The least direct gap lies at a point near k = (0.4, 0, 0.1). Here k is in the reciprocal axes of the conventional cell."]}, "run_times": {"relaxation_and_ground_state": ["The learned potential PET-MAD, first guess at the structure, which DFT may not use (8 atoms): 11 s on 4 vCPUs (Intel Xeon).", "r²SCAN+rVV10 single point, 3 runs (8 atoms): from 8 s (48 k-points) to 17 s (280 k-points) on 4 vCPUs (AMD EPYC), summing to 37 s.", "r²SCAN+rVV10 relaxation (8 atoms, 72 k-points, 9 steps): 22 s on 4 vCPUs (AMD EPYC).", "r²SCAN+rVV10 single point with band energies (8 atoms, 72 k-points, bands at 151 k-points): 8 s on 16 vCPUs (AMD EPYC).", "r²SCAN+rVV10 single point with band energies, 2 runs (8 atoms, 72 k-points): 8 s (bands at 11 k-points) and 11 s (bands at 61 k-points) on 4 vCPUs (AMD EPYC).", "r²SCAN+rVV10+SOC single point with band energies, 2 runs (8 atoms, 48 k-points): 10 s (bands at 16 k-points) and 10 s (with a search for the band edges over many further k-points) on 16 vCPUs (AMD EPYC).", "Together these used 13 vCPU-minutes."]}}